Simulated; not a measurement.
{"formula": "Rb6AuI3Br2", "space_group": "C2/m", "property": "relaxed structure and formation energy", "method": {"name": "r²SCAN+rVV10", "program": "our DFT code"}, "notes": ["A learned potential took the relaxation's first steps, and DFT finished it. No distortion of lower symmetry was looked for, except any that an order of spins or orbitals brings, so the crystal may be unstable against one.", "The values with spin–orbit coupling rest on a further run, with no atom moved. All the others leave it out. In our tests on six compounds, our DFT code and VASP differed by 0.01 eV per atom on average in the coupling's effect on the formation energy.", "The hull is built from a list of measured and predicted phases of these elements, in the same method. Most of those were relaxed by a learned potential and then loosely by DFT, which in a few left the potential's cell as it was.", "In our tests the cohesive energies of 22 transition metals missed by 0.4 eV per atom on average, and a compound carries its elements' errors in proportion.", "A label such as Rb1 counts that element's sites, in the structure's order.", "The formation energy is relative to bcc Rb, fcc Au, solid I₂ and solid Br₂.", "Our list of phases has no other structure of this formula, so none was compared.", "In our tests on compounds of Rh, Ir, Pd, Pt or Au with oxygen or a halogen, the gap in r²SCAN+rVV10 was typically 30 to 50% narrower than HSE06's, which may itself be too wide.", "With spin–orbit coupling a gap in r²SCAN+rVV10 is usually too narrow, so it needn't be nearer the real one than the gap without."], "structure": {"cell": {"a": 21.8, "b": 5, "c": 10.011, "beta": 103.18}, "sites": [["Rb", "4i", 0.1635, 0, 0.0947], ["Rb", "4i", 0.1706, 0, 0.5742], ["Rb", "4i", 0.4955, 0, 0.758], ["Au", "2a", 0, 0, 0], ["I", "2c", 0, 0, 0.5], ["I", "4i", 0.334, 0, 0.1659], ["Br", "4i", 0.333, 0, 0.6656]], "relaxed_in": "r²SCAN+rVV10", "before_relaxation": {"source": "a calculated one from the Alexandria database", "space_group": "C2/m", "cell": {"a": 22.397, "b": 5.123, "c": 10.295, "beta": 103.34}, "sites": [["Rb", "4i", 0.165, 0, 0.0928], ["Rb", "4i", 0.1701, 0, 0.5736], ["Rb", "4i", 0.4955, 0, 0.7545], ["Au", "2a", 0, 0, 0], ["I", "2c", 0, 0, 0.5], ["I", "4i", 0.3343, 0, 0.1679], ["Br", "4i", 0.3326, 0, 0.6664]]}}, "values": {"formation_energy_eV_per_atom": -1.535, "energy_above_hull_meV_per_atom": 25, "cohesive_energy_eV_per_atom": 2.88, "band_gap_eV": 3.79, "gap_is_direct": true, "least_direct_gap_eV": 3.79, "density_g_per_cm3": 3.91, "volume_Å3_per_atom": 44.27, "magnetic_order": "none", "formation_energy_with_spin_orbit_eV_per_atom": -1.516, "band_gap_with_spin_orbit_eV": 3.65, "least_direct_gap_with_spin_orbit_eV": 3.7, "dimensions_of_bonding": 3, "is_polar": false, "nearest_neighbours_Å": {"Rb–Br": 3.45, "Rb–Au": 3.47, "Rb–I": 3.61}, "neighbours": {"Rb1": "2 Br at 3.45 Å, 1 Au at 3.47 Å and 3 I at 3.62 Å", "Rb2": "3 Br at 3.45 Å and 3 I (1 at 3.62 and 2 at 3.63 Å) [RbBr₃I₃ octahedron]", "Rb3": "1 Br at 3.45 Å, 2 Au at 3.47 Å and 3 I (2 at 3.61 and 1 at 3.62 Å) [RbBrI₃, with angles of 88, 90 and 177°]", "Au": "6 Rb at 3.47 Å [octahedron, angles 87 to 93°]", "I1 and I2": "6 Rb at 3.61 to 3.63 Å", "Br": "6 Rb at 3.45 Å"}, "lowest_mixture_of_other_formulas": [{"formula": "RbI", "space_group": "Fm-3m", "share_of_atoms": 0.5, "formation_energy_eV_per_atom": -1.71, "structure_is_from": "the Materials Project"}, {"formula": "RbBr", "space_group": "Pm-3m", "share_of_atoms": 0.333, "formation_energy_eV_per_atom": -1.985, "structure_is_from": "the Materials Project"}, {"formula": "RbAu", "space_group": "Cmcm", "share_of_atoms": 0.167, "formation_energy_eV_per_atom": -0.26, "structure_is_from": "Alexandria"}], "energy_above_that_mixture_meV_per_atom": 25}, "notes_on_the_results": {"notes": ["The RbBr in the mixture lies 3 meV per atom below its usual form, which is in space group Fm-3m (COD 9009737).", "The RbAu in the mixture lies 20 meV per atom below a measured form, which is in space group Pm-3m (COD 1517938).", "No moments survive from a start with parallel spins.", "The band gap is direct, at the zone-boundary point k = (0.5, 0.5, −0.5). Here k is in the reciprocal axes of the conventional cell."], "on_the_method": {"known_error": "On compounds with a large volume per atom in our tests, it missed measured formation enthalpies by 0.06 eV per atom and volumes by 1.7% on average. Its competing phases and elements may have used any of our builds. Put on one zero, their energies agreed within 0.13 meV per atom in nine of ten, but about one magnetic run in fifty ended in another state."}}, "run_times": {"relaxation_and_ground_state": ["The learned potential PET-MAD, first guess at the structure, which DFT may not use (12 atoms): 15 s on 4 vCPUs (AMD EPYC).", "Our DFT code, r²SCAN+rVV10 single point, 2 runs (12 atoms): 18 s (15 k-points) and 33 s (25 k-points, spin-polarised) on 4 vCPUs (Intel Xeon).", "Our DFT code, r²SCAN+rVV10 relaxation, 2 runs (12 atoms): 10 s (80 k-points, 2 steps) and 16 s (25 k-points, 6 steps) on 16 vCPUs (Intel Xeon).", "Our DFT code, r²SCAN+rVV10 single point with band energies, 2 runs (12 atoms, 25 k-points): 6 s (bands at 57 k-points) and 13 s (bands at 52 k-points) on 16 vCPUs.", "Our DFT code, r²SCAN+rVV10+SOC single point with band energies, 2 runs (12 atoms, 15 k-points): 7 s (bands at 11 k-points) and 10 s (with a search for the band edges over many further k-points) on 16 vCPUs (AMD EPYC).", "Together these used 21 vCPU-minutes."]}}